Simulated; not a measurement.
{"formula": "FrKPo2", "space_group": "P-6m2", "property": "refractive index and optical absorption", "method": {"name": "r²SCAN+rVV10 by independent particles, moved to HSE06's gap, without excitons, local fields, phonons or spin–orbit coupling", "program": "dft", "known_error": "In our test on PbTe, whose gap spin–orbit coupling nearly closes, this method falsely made it a solar cell of 28% efficiency."}, "notes": ["If p, d or f levels of Po form a band edge, spin–orbit coupling mixes them, which can brighten a weak or forbidden transition, though not one that parity forbids, and can shrink the spread between polarisations.", "The onsets share the error of HSE06's gap. We have no test against measurement on compounds of Po or At, and in our tests on 56 of Tl, Pb or Bi, HSE06 without spin–orbit coupling missed the measured gap by 0.5 eV on average, and was usually too wide.", "The remaining notes are on the crystal's structure and ground state.", "Nearly all the compounds of Fr and Po from which the hull is built are copies of like elements' compounds, so a missing competing phase is likelier than usual.", "Without spin–orbit coupling, the gap in r²SCAN+rVV10 of a compound of Pb, Bi or Po can be far wider than the real one, as it is in PbTe and Bi₂Te₃.", "With spin–orbit coupling a gap in r²SCAN+rVV10 is usually too narrow, so it needn't be nearer the real one than the gap without."], "caution": "Some of these results are doubtful; see the notes after them.", "structure": {"cell": {"a": 5.881, "c": 7.031}, "sites": [["Fr", "1a", 0, 0, 0], ["K", "1d", "1/3", "2/3", 0.5], ["Po", "2i", "2/3", "1/3", 0.2885]], "relaxed_in": "r²SCAN+rVV10", "starting_structure": "a guess, made by putting other elements into another crystal's structure, with its cell estimated from like compounds, by learned potentials and a fit to DFT's volumes"}, "values": {"refractive_index_at_long_wavelengths": 2.23, "electronic_permittivity": 4.99, "refractive_index_at_589_nm": 2.39, "refractive_index_at_589_nm_by_polarisation": {"across c": 2.01, "along c": 3.01}, "birefringence_at_long_wavelengths": 0.589, "birefringence_at_589_nm": 1.002, "abbe_number": null, "onset_of_direct_absorption_at_1_per_μm_eV": 1.06, "onset_above_band_gap_eV": 0.43, "onset_of_direct_absorption_at_10_per_μm_eV": 2.81, "direct_absorption_at_589_nm_per_μm": 2.1, "efficiency_of_an_ideal_solar_cell_0.5_μm_thick_by_direct_absorption_percent": 12.3}, "ground_state": {"method": "r²SCAN+rVV10", "program": "dft", "energy_above_hull_meV_per_atom": 67, "magnetic_order": "none"}, "notes_on_the_results": {"notes": ["Spin–orbit coupling takes much of HSE06's gap, so this spectrum, which lacks it, may be far from the real one.", "Every transition is moved up by 0.42 eV, which makes the least direct gap 0.99 eV, as in HSE06. The band gap in HSE06 is 0.63 eV, and without phonons nothing is absorbed between the two.", "The transition across r²SCAN+rVV10's least direct gap, at A, is weak: its Kane energy 2|p|²/m is 0.27 eV, as a mean over polarisations (0.41 across c and 0.00 along c). That is summed over the 2 transitions within about 0.03 eV of the lowest. The first transition at that point whose mean Kane energy is 1 eV or more lies 1.65 eV higher.", "Some polarisation reaches 1 per μm at 1.02 eV, and at 1.39 eV all of them do, a spread of 0.37 eV. By axis, it is first reached at 1.02 eV across c and 1.39 eV along c. In between, the strongest absorption falls back to 2.0 per μm, at 1.38 eV.", "Up to 8 eV, the mean ε₂, smoothed by 0.1 eV, has peaks of 0.52 at 1.3 eV, 0.53 at 2.0 eV, 8.2 at 3.2 eV and 6.3 at 5.6 eV.", "Light of 589 nm lies above the direct gap, so the index there is the real part of a complex one, which we haven't tested and which can change fast with the wavelength. The mean index rises by 0.2856 from 656 to 486 nm, for an Abbe number of 4.9, which doesn't count, since the crystal absorbs at or near those wavelengths.", "Sunlight (AM1.5G) offers 61.2 mA/cm² above the band gap of 0.63 eV, of which a film 500 nm thick on a mirror, with no reflection at its front, absorbs 38.3 by direct transitions. With only the radiative loss of a perfect absorber with that gap, a film's efficiency would be 12.3%. With so indirect a gap a real film also absorbs with a phonon's help, as silicon does, and could be far more efficient.", "Spin–orbit coupling, which is left out, narrows the least direct gap by 0.46 eV, and may move the onsets by as much. The absorption at 589 nm could then be much stronger. A solar cell's efficiency could be far from this one.", "Spin–orbit coupling may invert these bands, which would make this spectrum's edge false.", "The remaining notes are on the crystal's structure and ground state.", "Spin–orbit coupling takes the ground state's density of states at the Fermi level from 0.00 to 0.26 per eV per atom."]}, "run_times": {"this_property": ["HSE06 single point with band energies, 2 runs (4 atoms, 100 k-points): 40 s (bands at 3 k-points) and 41 s (bands at 4 k-points) on 16 vCPUs (Intel Xeon).", "r²SCAN+rVV10 single point with independent-particle optics, 2 runs (4 atoms, 180 k-points): 31 s (1 k-point for the optics, 9 empty bands) and 5.3 min (35 empty bands, k·p interpolation between the k-points) on 4 vCPUs (Intel Xeon).", "Together these used 45 vCPU-minutes."]}}